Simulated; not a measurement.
{"material": "amorphous Ta₀.₈Nb₀.₂O₁.₅₂N₀.₆₅ on monolayer MoS₂", "family": "amorphous insulators on monolayer channels", "design": {"channel": "MoS2", "host": "Ta", "guest": "Nb", "share": 0.2, "nitrogen": 0.3}, "what": "one periodic stack of amorphous Ta₀.₈Nb₀.₂O₁.₅₂N₀.₆₅ and monolayer MoS₂, with two interfaces", "formula": "Mo12Nb7Ta28H8N23O57S24", "method": "A stack is periodic, with one perfect trigonal prismatic sheet of 12 formula units between the two faces of a film of the insulator. The film was melted and quenched alone by the learned potential PET-MAD, with every mass set to 25 u, and four hydrogens on each face, which extra anions balance (two H₂O in an oxide). Restraints kept it within 21 Å, the anions apart, and each hydrogen on an anion near its face. That potential, with D3's dispersion, laid the sheet on the film and set the stack's height. Then r²SCAN+rVV10 relaxed its atoms for up to about eight steps at Γ, and r²SCAN at one other k-point lined up the sheet and the film's middle by the potentials at their atoms. The insulator's edges are medians over 6 cells of the glass alone, which PET-MAD quenched and r²SCAN relaxed. They are from PBE0 with 1/ε∞ of exact exchange, in one snapshot of PET-MAD's zero-point and 300 K vibrations. The sheet is cut from the 2H crystal, as r²SCAN+rVV10 relaxes that. Its edges are the free sheet's in HSE06, each moved as spin–orbit coupling moves r²SCAN's. The code is our DFT code, but for the crystal, the spin–orbit shifts and the glass's ε∞, which are VASP's.", "check_against_measurements": {"summary": "This method failed its check, against 20 barriers for holes by photoemission on MoS₂ and WS₂ of one or more layers. A change of insulator was 1.31 eV off (root mean square), where 0.5 was allowed and predicting no change gives 1.28. The values were 1.0 eV off, and the worst, one each of TiO₂ and ZnO, 2.5 eV. Three changes of channel on silica were 0.95 eV off, against 0.57. Six conduction edges by internal photoemission were from 0.4 eV too low to 1.4 eV too high. These figures are from before hydrogen was tethered to the anions in the melt. The channel's gap, which the barrier for electrons subtracts, is unchecked, as are the density, the permittivity and the bonds.", "properties": {}}, "caveats": ["The barriers rest on the dipoles of the film's faces, which the potential and the assumed amount of hydrogen set, and the standard errors leave that out. The potential feels no long-range field, and nothing keeps a film unpolarised. So a stack's barriers are for the film's middle, between faces whose own can differ by 2 eV. An insulator that is grown on a sheet may meet it quite differently, and its screening of the sheet's gap isn't included.", "A stack has a gap if r²SCAN gives it over 0.3 eV at its one k-point. The others are averaged in, and the mean is unsound if they are the majority.", "By our own rule, a cell is partly crystallised if its cations' strongest Bragg peak is over half a perfect crystal's. Glassy ones have 0.15 to 0.4 of it, and some lie between.", "The hybrid's gaps of these glasses can miss those of real films by about 2 eV either way. Silica's is 9.9 eV against a measured 8.9 (Afanas'ev and Stesmans, 2000).", "The quick quench leaves defects in some films, such as molecules of water, or silicon with under four anions."], "this_stack": {"electron_barrier_ev": 0.893, "hole_barrier_ev": 0.663, "r2scan_gap_at_one_k_point_ev": 2.113}, "mean_of_all_stacks": {"electron_barrier_ev": 0.465, "hole_barrier_ev": 1.091, "percent_with_a_gap": 100.0}, "partly_crystallised": false, "strongest_bragg_peak_of_the_cations": 0.254, "closest_pair_across_without_hydrogen": {"atoms": "S–O", "angstrom": 3.02}, "hydrogens_on_no_anion": 0, "oxygens_with_two_or_more_hydrogens": 0, "quench_ps": 14.4, "structure_from_learned_potential": {"lattice_angstrom": [[11.0, 0.0, 0.0], [-5.5, 9.526, 0.0], [0.0, 0.0, 26.325]], "sites_fractional": [["Mo", 0.1753, 0.6776, 0.0556], ["S", 0.841, 0.343, 0.9961], ["S", 0.8401, 0.3418, 0.1139], ["Mo", 0.3415, 0.0093, 0.0558], ["S", 0.0082, 0.677, 0.9968], ["S", 0.008, 0.676, 0.1149], ["Mo", 0.1751, 0.1758, 0.0559], ["S", 0.8412, 0.8421, 0.997], ["S", 0.841, 0.843, 0.115], ["Mo", 0.3425, 0.5102, 0.0555], ["S", 0.0083, 0.1757, 0.9966], ["S", 0.0073, 0.1765, 0.1141], ["Mo", 0.5077, 0.8424, 0.0554], ["S", 0.1738, 0.5089, 0.9975], ["S", 0.1759, 0.5114, 0.1139], ["Mo", 0.5079, 0.3427, 0.0558], ["S", 0.1744, 0.0088, 0.9969], ["S", 0.1752, 0.0093, 0.1151], ["Mo", 0.674, 0.6759, 0.056], ["S", 0.3415, 0.3425, 0.9968], ["S", 0.3419, 0.3434, 0.1148], ["Mo", 0.8402, 0.0087, 0.0555], ["S", 0.5091, 0.6763, 0.9965], ["S", 0.5079, 0.6768, 0.1148], ["Mo", 0.6737, 0.1753, 0.0549], ["S", 0.3419, 0.8442, 0.9967], ["S", 0.3419, 0.8434, 0.1148], ["Mo", 0.8409, 0.5096, 0.0556], ["S", 0.507, 0.1761, 0.9965], ["S", 0.5087, 0.1763, 0.1146], ["Mo", 0.008, 0.8428, 0.0561], ["S", 0.6738, 0.5096, 0.9967], ["S", 0.6743, 0.5094, 0.1149], ["Mo", 0.0074, 0.3427, 0.0554], ["S", 0.6743, 0.0088, 0.9962], ["S", 0.6739, 0.0098, 0.1143], ["Ta", 0.7937, 0.4524, 0.292], ["O", 0.847, 0.2825, 0.6386], ["N", 0.0378, 0.0211, 0.6192], ["Ta", 0.9681, 0.1979, 0.7655], ["O", 0.0681, 0.1272, 0.225], ["Ta", 0.0427, 0.5127, 0.4835], ["Ta", 0.1659, 0.4785, 0.267], ["O", 0.3767, 0.9953, 0.2903], ["O", 0.552, 0.0665, 0.4651], ["O", 0.241, 0.5731, 0.3414], ["O", 0.3699, 0.3659, 0.5681], ["Ta", 0.5188, 0.91, 0.4238], ["O", 0.7993, 0.7996, 0.6849], ["Ta", 0.6423, 0.0114, 0.8226], ["O", 0.5903, 0.7917, 0.4396], ["N", 0.7954, 0.8031, 0.3783], ["O", 0.1478, 0.3587, 0.786], ["O", 0.0703, 0.992, 0.31], ["O", 0.4425, 0.8603, 0.3595], ["N", 0.1275, 0.7519, 0.3357], ["O", 0.0085, 0.4971, 0.2918], ["O", 0.8976, 0.6402, 0.657], ["Nb", 0.8387, 0.973, 0.4208], ["O", 0.8257, 0.7633, 0.5775], ["O", 0.2319, 0.5508, 0.5063], ["N", 0.4343, 0.878, 0.8255], ["Ta", 0.1922, 0.2112, 0.5968], ["Ta", 0.1118, 0.2593, 0.473], ["N", 0.4913, 0.8947, 0.5618], ["O", 0.352, 0.7927, 0.4625], ["O", 0.3259, 0.6446, 0.5982], ["O", 0.3919, 0.6674, 0.7709], ["N", 0.5335, 0.2158, 0.3799], ["Ta", 0.5224, 0.3098, 0.6384], ["O", 0.869, 0.2929, 0.7487], ["O", 0.8634, 0.6509, 0.3055], ["O", 0.2785, 0.6802, 0.2522], ["O", 0.6059, 0.4181, 0.3001], ["Nb", 0.2765, 0.4021, 0.3742], ["N", 0.0192, 0.1313, 0.4205], ["O", 0.1923, 0.7492, 0.7402], ["Ta", 0.452, 0.7067, 0.8414], ["N", 0.3756, 0.3012, 0.7618], ["O", 0.8539, 0.0954, 0.8189], ["N", 0.067, 0.6447, 0.4285], ["O", 0.828, 0.9328, 0.4898], ["N", 0.6476, 0.1589, 0.8665], ["Ta", 0.7286, 0.6337, 0.6344], ["N", 0.6519, 0.4661, 0.5837], ["O", 0.3619, 0.0239, 0.7429], ["O", 0.0896, 0.5472, 0.6707], ["O", 0.301, 0.932, 0.5217], ["N", 0.1379, 0.3216, 0.3151], ["Ta", 0.2768, 0.1313, 0.7264], ["O", 0.0932, 0.9064, 0.7039], ["Ta", 0.9817, 0.8181, 0.3435], ["Ta", 0.3376, 0.4493, 0.7692], ["O", 0.589, 0.4836, 0.676], ["Ta", 0.9356, 0.9409, 0.5507], ["O", 0.8357, 0.0403, 0.5767], ["Ta", 0.3783, 0.2102, 0.4219], ["O", 0.6661, 0.2324, 0.2842], ["O", 0.2893, 0.407, 0.2388], ["N", 0.5283, 0.3003, 0.476], ["O", 0.9889, 0.3152, 0.5152], ["O", 0.7193, 0.0403, 0.4021], ["O", 0.5959, 0.5898, 0.485], ["Ta", 0.6293, 0.6492, 0.4123], ["Ta", 0.3888, 0.8627, 0.7519], ["O", 0.097, 0.4198, 0.4191], ["N", 0.0972, 0.6763, 0.525], ["O", 0.0902, 0.1047, 0.746], ["O", 0.5929, 0.7055, 0.6224], ["N", 0.1049, 0.3203, 0.612], ["N", 0.3165, 0.2562, 0.353], ["O", 0.8225, 0.4596, 0.2212], ["N", 0.312, 0.6465, 0.8956], ["N", 0.6091, 0.0232, 0.7509], ["O", 0.4187, 0.7979, 0.6855], ["O", 0.3162, 0.4791, 0.6959], ["Ta", 0.5256, 0.8288, 0.6269], ["Ta", 0.0929, 0.7353, 0.677], ["O", 0.6438, 0.8439, 0.8504], ["O", 0.4336, 0.5225, 0.8331], ["Nb", 0.1414, 0.8343, 0.4679], ["O", 0.6993, 0.5221, 0.4084], ["O", 0.204, 0.8089, 0.6238], ["O", 0.3561, 0.207, 0.2572], ["Ta", 0.0545, 0.5366, 0.369], ["O", 0.0349, 0.3819, 0.2131], ["O", 0.4692, 0.1791, 0.5802], ["O", 0.6537, 0.0072, 0.6484], ["Nb", 0.4996, 0.2138, 0.3052], ["Ta", 0.7054, 0.3585, 0.42], ["O", 0.2785, 0.0229, 0.436], ["N", 0.3009, 0.3428, 0.4447], ["O", 0.47, 0.5584, 0.371], ["Ta", 0.9592, 0.9709, 0.6862], ["Ta", 0.2119, 0.499, 0.6448], ["N", 0.1158, 0.1464, 0.5283], ["Ta", 0.8739, 0.2211, 0.5765], ["Ta", 0.2942, 0.7347, 0.5357], ["Nb", 0.1905, 0.1911, 0.2836], ["N", 0.8818, 0.0946, 0.7038], ["Ta", 0.5031, 0.0642, 0.5353], ["Nb", 0.303, 0.8097, 0.3071], ["O", 0.7057, 0.1875, 0.5483], ["N", 0.8443, 0.412, 0.3654], ["O", 0.6054, 0.2343, 0.6786], ["Nb", 0.5329, 0.4303, 0.5263], ["Ta", 0.7351, 0.1617, 0.6979], ["O", 0.0361, 0.8549, 0.4113], ["O", 0.8361, 0.404, 0.4736], ["N", 0.3187, 0.2072, 0.6577], ["O", 0.0307, 0.873, 0.5085], ["H", 0.0371, 0.3057, 0.1955], ["H", 0.337, 0.418, 0.2069], ["H", 0.8878, 0.4328, 0.2075], ["H", 0.9983, 0.032, 0.2169], ["H", 0.7373, 0.2439, 0.8784], ["H", 0.2649, 0.5484, 0.9101], ["H", 0.2684, 0.7015, 0.9093], ["H", 0.5634, 0.1648, 0.8784]]}, "structure_after_r2scan": {"lattice_angstrom": [[11.0, 0.0, 0.0], [-5.5, 9.526, 0.0], [0.0, 0.0, 26.325]], "sites_fractional": [["Mo", 0.1634, 0.6835, 0.0536], ["S", 0.8296, 0.3494, 0.9941], ["S", 0.8294, 0.3483, 0.1124], ["Mo", 0.33, 0.0167, 0.0538], ["S", 0.9964, 0.6831, 0.9944], ["S", 0.9968, 0.6827, 0.1132], ["Mo", 0.1631, 0.1826, 0.0536], ["S", 0.8299, 0.8489, 0.9944], ["S", 0.8302, 0.8499, 0.1133], ["Mo", 0.3305, 0.5166, 0.0534], ["S", 0.9963, 0.1824, 0.9941], ["S", 0.9958, 0.1825, 0.1124], ["Mo", 0.4966, 0.8492, 0.0536], ["S", 0.162, 0.5151, 0.995], ["S", 0.1642, 0.5173, 0.1124], ["Mo", 0.4972, 0.3496, 0.0537], ["S", 0.1631, 0.0162, 0.9945], ["S", 0.1635, 0.0165, 0.1132], ["Mo", 0.6636, 0.6826, 0.0541], ["S", 0.3302, 0.3494, 0.9943], ["S", 0.3302, 0.3498, 0.1128], ["Mo", 0.8293, 0.0156, 0.0534], ["S", 0.4981, 0.6829, 0.9944], ["S", 0.4964, 0.6827, 0.1131], ["Mo", 0.6628, 0.1821, 0.0533], ["S", 0.3302, 0.8506, 0.9945], ["S", 0.3301, 0.8497, 0.1131], ["Mo", 0.83, 0.516, 0.0538], ["S", 0.4963, 0.1829, 0.9942], ["S", 0.4972, 0.1829, 0.1131], ["Mo", 0.9968, 0.8497, 0.0539], ["S", 0.6636, 0.5163, 0.9945], ["S", 0.6637, 0.5158, 0.1133], ["Mo", 0.9961, 0.3491, 0.0536], ["S", 0.6629, 0.0153, 0.994], ["S", 0.6629, 0.0159, 0.1128], ["Ta", 0.7887, 0.438, 0.2933], ["O", 0.8592, 0.2881, 0.6395], ["N", 0.0511, 0.0274, 0.6173], ["Ta", 0.9813, 0.1973, 0.7664], ["O", 0.0592, 0.1172, 0.2249], ["Ta", 0.0377, 0.52, 0.4879], ["Ta", 0.1602, 0.4674, 0.2673], ["O", 0.3783, 0.9845, 0.2911], ["O", 0.5532, 0.0628, 0.4677], ["O", 0.2379, 0.5629, 0.3421], ["O", 0.3778, 0.3795, 0.5654], ["Ta", 0.5051, 0.894, 0.4297], ["O", 0.8169, 0.8062, 0.6864], ["Ta", 0.6551, 0.0122, 0.8232], ["O", 0.569, 0.7678, 0.4428], ["N", 0.7907, 0.7929, 0.3825], ["O", 0.16, 0.3564, 0.788], ["O", 0.0654, 0.9816, 0.3091], ["O", 0.4251, 0.847, 0.3662], ["N", 0.1225, 0.741, 0.3344], ["O", 0.003, 0.48, 0.2944], ["O", 0.9152, 0.6449, 0.6597], ["Nb", 0.8278, 0.9609, 0.4247], ["O", 0.8519, 0.7684, 0.5783], ["O", 0.2213, 0.5632, 0.5162], ["N", 0.4472, 0.8856, 0.8249], ["Ta", 0.2047, 0.2191, 0.5956], ["Ta", 0.1059, 0.2578, 0.4709], ["N", 0.4876, 0.9013, 0.5649], ["O", 0.3357, 0.7983, 0.4691], ["O", 0.344, 0.6494, 0.6009], ["O", 0.4022, 0.6715, 0.7723], ["N", 0.5329, 0.2083, 0.3802], ["Ta", 0.5404, 0.3202, 0.6418], ["O", 0.88, 0.29, 0.7511], ["O", 0.8536, 0.6365, 0.3083], ["O", 0.2755, 0.6666, 0.2537], ["O", 0.5996, 0.4067, 0.2978], ["Nb", 0.2822, 0.395, 0.3716], ["N", 0.0075, 0.1203, 0.4223], ["O", 0.2053, 0.7547, 0.7374], ["Ta", 0.4563, 0.7089, 0.8436], ["N", 0.3855, 0.3027, 0.7631], ["O", 0.864, 0.0836, 0.8174], ["N", 0.0742, 0.6419, 0.4291], ["O", 0.8114, 0.9194, 0.4936], ["N", 0.6683, 0.1676, 0.8642], ["Ta", 0.7459, 0.6426, 0.6344], ["N", 0.6687, 0.4725, 0.5869], ["O", 0.3758, 0.0268, 0.7417], ["O", 0.1035, 0.5493, 0.671], ["O", 0.298, 0.9443, 0.5275], ["N", 0.1362, 0.3121, 0.3157], ["Ta", 0.291, 0.1347, 0.7257], ["O", 0.1194, 0.9162, 0.6965], ["Ta", 0.9774, 0.8069, 0.343], ["Ta", 0.3496, 0.4514, 0.7711], ["O", 0.6077, 0.493, 0.6782], ["Ta", 0.9453, 0.9472, 0.5494], ["O", 0.842, 0.0419, 0.5769], ["Ta", 0.3795, 0.2055, 0.4217], ["O", 0.6653, 0.2246, 0.2874], ["O", 0.2789, 0.3877, 0.2388], ["N", 0.5235, 0.289, 0.4765], ["O", 0.9905, 0.319, 0.5162], ["O", 0.7041, 0.0216, 0.4054], ["O", 0.6059, 0.5793, 0.4872], ["Ta", 0.6247, 0.6374, 0.4141], ["Ta", 0.4049, 0.8686, 0.7514], ["O", 0.0918, 0.4124, 0.4221], ["N", 0.081, 0.685, 0.5254], ["O", 0.1021, 0.1006, 0.7457], ["O", 0.6144, 0.7139, 0.6203], ["N", 0.1172, 0.3245, 0.613], ["N", 0.3224, 0.2498, 0.3503], ["O", 0.8257, 0.4532, 0.223], ["N", 0.3026, 0.6497, 0.8928], ["N", 0.6226, 0.0218, 0.7505], ["O", 0.4347, 0.8021, 0.6852], ["O", 0.3286, 0.4798, 0.6982], ["Ta", 0.5395, 0.8328, 0.626], ["Ta", 0.1091, 0.7373, 0.6745], ["O", 0.6457, 0.8445, 0.8565], ["O", 0.4411, 0.5276, 0.8358], ["Nb", 0.1448, 0.8337, 0.4668], ["O", 0.6894, 0.5058, 0.4069], ["O", 0.2129, 0.7903, 0.6158], ["O", 0.3487, 0.1907, 0.2559], ["Ta", 0.054, 0.5252, 0.3715], ["O", 0.0321, 0.3756, 0.2117], ["O", 0.4816, 0.2049, 0.5777], ["O", 0.6678, 0.011, 0.6486], ["Nb", 0.4936, 0.2048, 0.3061], ["Ta", 0.7041, 0.3486, 0.4216], ["O", 0.2801, 0.0187, 0.435], ["N", 0.2953, 0.3359, 0.4416], ["O", 0.473, 0.5527, 0.3685], ["Ta", 0.9768, 0.9768, 0.6848], ["Ta", 0.2281, 0.5022, 0.6463], ["N", 0.1207, 0.1542, 0.5281], ["Ta", 0.8766, 0.2219, 0.5766], ["Ta", 0.2804, 0.746, 0.5476], ["Nb", 0.1857, 0.1787, 0.2825], ["N", 0.9014, 0.1026, 0.7025], ["Ta", 0.501, 0.0716, 0.5359], ["Nb", 0.3004, 0.799, 0.3085], ["O", 0.7054, 0.185, 0.5513], ["N", 0.8436, 0.4034, 0.3674], ["O", 0.6181, 0.2353, 0.6796], ["Nb", 0.5434, 0.4235, 0.5295], ["Ta", 0.7507, 0.1641, 0.6979], ["O", 0.0376, 0.8446, 0.4092], ["O", 0.8303, 0.4062, 0.4775], ["N", 0.334, 0.2163, 0.6578], ["O", 0.0371, 0.8907, 0.5023], ["H", 0.0225, 0.2878, 0.1995], ["H", 0.3162, 0.3908, 0.2053], ["H", 0.892, 0.4262, 0.2099], ["H", 0.9853, 0.0235, 0.2177], ["H", 0.7589, 0.257, 0.8721], ["H", 0.2421, 0.549, 0.9042], ["H", 0.2638, 0.7103, 0.9053], ["H", 0.5848, 0.1774, 0.8741]]}, "definitions": "The barrier for holes is the channel's valence edge less the insulator's, and that for electrons is the insulator's conduction edge less the channel's. By our own rule, the glass's valence edge passes over one filled level for every 20 anions, which in oxides usually puts it 0.2 to 0.7 eV under the highest, and with nitrogen can put it further. Its conduction edge passes over up to as many empty levels that are spread over fewer than ten atoms.", "run_times": ["r²SCAN and HSE06 on the channel in our DFT code, 2 runs (3 to 12 atoms): 8 to 30 s each on 16 vCPUs (AMD EPYC, Intel Xeon).", "melt, quench and vibrations of the glass with PET-MAD, 6 runs (95 atoms): 1,629 to 1,989 s each on 4 vCPUs (AMD EPYC).", "r²SCAN relaxation of the glass in our DFT code, 6 runs (95 atoms): 158 to 408 s each on 16 vCPUs (AMD EPYC, Intel Xeon).", "levels of the glass in our DFT code, once with HSE06 and twice with dielectric-dependent PBE0, 6 runs (95 atoms): 181 to 330 s each on 16 vCPUs (AMD EPYC, Intel Xeon).", "melt and quench of the film with PET-MAD, 16 runs (123 atoms): 749 to 2,502 s each on 4 vCPUs (AMD EPYC, Intel Xeon).", "relaxation of the sheet on the film with PET-MAD and D3, 16 runs (159 atoms): 162 to 1,075 s each on 4 vCPUs (AMD EPYC, Intel Xeon).", "r²SCAN+rVV10 relaxation of the stack in our DFT code, 16 runs (159 atoms): 79 to 148 s each on 16 vCPUs (AMD EPYC, Intel Xeon)."]}